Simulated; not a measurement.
{"formula": "Y12Ni6Ag", "space_group": "Im-3", "property": "plasma frequency and Fermi velocity", "method": {"name": "r²SCAN", "program": "The DFT code and BoltzTraP2 26.3.1", "known_error": "In our tests on 28 metals, its plasma frequencies missed the measured ones by 13% in the median and were mostly too high, most of all in the magnets Fe and FeSn, at 1.7 and 2.6 times the measured."}, "notes": ["BoltzTraP2 interpolated the bands from 518 irreducible k-points. The sums over the Fermi surface are at 300 K, without spin–orbit coupling. The plasma frequency is Drude's, unscreened. All electrons are taken to have one mean free path λ, which isn't calculated. Correlations that make electrons heavier are left out.", "These are the figures of the magnetic order that is given, and can change much with that order.", "The remaining notes are on the crystal's structure and ground state.", "r²SCAN can give a metal moments that are too large, or that the real one lacks, and can choose the wrong order."], "structure": {"cell": {"a": 9.703}, "sites": [["Y", "24g", 0, 0.1873, 0.3038], ["Ni", "12e", 0.1221, 0, 0.5], ["Ag", "2a", 0, 0, 0]], "relaxed_in": "r²SCAN", "starting_structure": "a calculated one from the Alexandria database"}, "values": {"plasma_frequency_eV": 1.24, "rms_fermi_velocity_1e5_m_per_s": 1.31, "resistivity_times_mean_free_path_1e-16_ohm_m2": 46.9, "spin_polarisation_of_current_percent": -8}, "ground_state": {"method": "r²SCAN", "program": "dft", "energy_above_hull_meV_per_atom": 15, "magnetic_order": "ferromagnetic"}, "notes_on_the_results": {"notes": ["The mean plasma frequency is 0.84 eV for the majority spin and 0.91 eV for the minority spin, which add in squares. In these sums the two spins have 0.33 and 0.50 states per eV and atom, with root-mean-square velocities of 1.41 and 1.24 × 10⁵ m/s. With one relaxation time, the current's spin polarisation is 8%, in favour of the minority spin."]}, "run_times": {"this_property": ["r²SCAN single point with band energies, 10 runs (19 atoms, 6×6×6 k-mesh, spin-polarised): from 52 s (bands at 18 k-points) to 5.3 min (bands at 320 k-points) on 16 vCPUs (Intel Xeon), summing to 25 min.", "BoltzTraP2, band interpolation and Boltzmann transport, 5 runs (19 atoms, 25 bands): from 6 s (18 irreducible k-points) to 14 s (518 irreducible k-points) on 4 vCPUs (AMD EPYC), summing to 39 s.", "Together these used 6.8 vCPU-hours."]}}